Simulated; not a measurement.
{"reaction": "[Y(nPr)3]2 → 2 Y(nPr)3", "what": "Splitting the dimer of tripropylyttrium, in the gas", "ligands": {"nPr": "propyl"}, "about": "Each species is calculated as one uncharged molecule in vacuum, in its lowest form found, whatever its form in a real solid, liquid or vapour. Molecules are chosen to fill series, and some have never been made.", "series": ["Splitting the dimer of M(nPr)3, in the gas", "Splitting the dimer of YZ3, in the gas"], "method": {"program": "The DFT code, in Gaussian basis sets, with all electrons and scalar relativity (X2C).", "structures": "Shapes, conformers and spins were searched with the learned potential OrbMol-v2. The lowest few of each spin were then relaxed in PBE0-D3(BJ), which also gave the harmonic vibrations. That used x2c-TZVPPall on C and H, and the energies' basis on other atoms.", "energies": "Single points on those structures, each with a search for lower electronic states, in x2c-TZVPPall (quadruple zeta from K on) with added diffuse functions, and with no counterpoise correction. Open shells are unrestricted, and so is a singlet where that lowers it. Each species has the spin that is lowest in ωB97M-V, which is the main method. ωB97M(2) is a double hybrid.", "thermal_terms": "An ideal gas at 1 bar, of rigid rotors with PBE0-D3(BJ)'s unscaled harmonic vibrations. The entropy of modes under about 100 cm⁻¹ is damped by Grimme's formula. Only one conformer counts, so entropies and free energies of floppy molecules are rough. All the methods share these terms, and the spin–orbit shift.", "charges_and_bond_orders": "Intrinsic charges and spin populations come from the DFT code's own form of intrinsic atomic orbitals, and bond orders are Wiberg–Mayer indices in similar orbitals.", "spin_orbit_coupling": "Its shift is that of self-consistent two-component PBE0, in a triple-zeta basis with spin–orbit core potentials on heavy atoms. A light degenerate radical has its first-order lowering instead, and a free F, Cl or Br atom has its hydride's shift plus that lowering (an atom's from the DFT code's built-in PBE atom)."}, "check_against_measurements": "This reaction counts as unchecked, as the check had too few cases like it. On 20 measured enthalpies of splitting dimers (halides of Li, Na, K, Al, Ga, In, Sn and Fe, and Al2Me6), ωB97M-V is off by a mean of 5 kJ/mol (3.1%), and passes the marks that were set beforehand.", "check_of_the_search": "Of 139 random reactions that were searched again, with 2.5 times the effort and other random starts, 0 of 263 species and 2 of 32 saddles came out over 4 kJ/mol lower. The largest fall in a barrier was 41 kJ/mol (13%). The reaction enthalpies moved by a mean of 0.1 kJ/mol (0.04%). That leaves out 1 whose repeat hadn't ended.", "products_less_reactants": {"enthalpy_at_298_K_kJ_per_mol": {"ωB97M-V": 197.8, "PBE0-D3(BJ)": 197.9, "r²SCAN-D4": 187.6, "ωB97M(2)": 199.3}, "agreement": "The 4 values agree on its sign. They span 12 kJ/mol, or 6% of ωB97M-V's.", "its_parts_kJ_per_mol": {"ωB97M-V electronic energy": 208.1, "spin–orbit shift": 0.0, "PBE0-D3(BJ) zero-point energy": -5.3, "heating to 298 K": -5.0}, "PBE0-D3(BJ)_entropy_at_298_K_J_per_mol_K": 172, "ωB97M-V_Gibbs_energy_at_1_bar_kJ_per_mol": {"298 K": 147, "500 K": 107, "700 K": 67}, "D3(BJ)_dispersion's_part_of_PBE0's_value_kJ_per_mol": 37.0}, "ceilings_on_the_rate": {"method": "A rough ceiling, as no path was searched: the equilibrium constant, times the rate at which the two products would rejoin if every collision of hard spheres 5 Å across did so, and at most kT/h. A barrier to rejoining, a change of spin or the need to line up makes the real rate lower, perhaps by powers of ten. It's the forward rate alone, in the high-pressure limit, so a small molecule at a reactor's pressure can be far slower, and a surface far faster. The rates aren't checked against measurements, and an error of 10 kJ/mol changes one 8-fold at 300 °C. The methods share their entropies, whose error can be tenfold too, and isn't in the spread.", "200 °C": {"log10_of_the_rate_per_s": {"ωB97M-V": -3.1, "PBE0-D3(BJ)": -3.2, "r²SCAN-D4": -2.0, "ωB97M(2)": -3.3}, "spread_across_methods_in_powers_of_ten": 1.3, "in_ωB97M-V": {"set_by": "the products' parting", "ΔH_kJ_per_mol": 195, "log10_of_the_prefactor_of_exp(−ΔH/RT)_per_s": 18.4}}, "300 °C": {"log10_of_the_rate_per_s": {"ωB97M-V": 0.8, "PBE0-D3(BJ)": 0.8, "r²SCAN-D4": 1.7, "ωB97M(2)": 0.6}, "spread_across_methods_in_powers_of_ten": 1.1, "in_ωB97M-V": {"set_by": "the products' parting", "ΔH_kJ_per_mol": 194, "log10_of_the_prefactor_of_exp(−ΔH/RT)_per_s": 18.5}}, "400 °C": {"log10_of_the_rate_per_s": {"ωB97M-V": 3.5, "PBE0-D3(BJ)": 3.5, "r²SCAN-D4": 4.3, "ωB97M(2)": 3.4}, "spread_across_methods_in_powers_of_ten": 0.9, "in_ωB97M-V": {"set_by": "the products' parting", "ΔH_kJ_per_mol": 193, "log10_of_the_prefactor_of_exp(−ΔH/RT)_per_s": 18.5}}}, "species": [{"species": "[Y(nPr)3]2", "name": "tripropylyttrium dimer", "formula": "C18H42Y2", "spin": "singlet", "starts_relaxed": {"by the learned potential": 144, "by DFT, until clearly higher": 4}, "in_PBE0-D3(BJ)": {"bonds_to_the_centre": [{"ligand": "nPr", "count": 1, "binds": "bridging", "distances_Å": {"Y–C": [2.488, 2.532]}, "sum_of_those_bonds'_orders": 0.82, "ligand's_intrinsic_charge_e": -0.3}, {"ligand": "nPr", "count": 2, "distances_Å": {"Y–C": 2.339}, "bond_order": 0.74, "relaxed_force_constant_N_per_m": 143, "ligand's_intrinsic_charge_e": -0.41}, {"ligand": "nPr", "count": 1, "distances_Å": {"Y–C": 2.376}, "bond_order": 0.75, "relaxed_force_constant_N_per_m": 125, "ligand's_intrinsic_charge_e": -0.46}, {"ligand": "nPr", "count": 1, "binds": "bridging", "distances_Å": {"Y–C": [2.473, 2.529]}, "sum_of_those_bonds'_orders": 0.84, "ligand's_intrinsic_charge_e": -0.29}, {"ligand": "nPr", "count": 1, "distances_Å": {"Y–C": 2.353}, "bond_order": 0.74, "relaxed_force_constant_N_per_m": 139, "ligand's_intrinsic_charge_e": -0.42}], "angles_degrees": {"C–Y–C": [95, 106, 110, 113, 115, 117]}, "distance_between_the_centres_Å": 3.365, "bond_order_between_the_centres": 0.11, "centre's_charge_e": {"intrinsic": 1.16, "Bader": 1.97}, "dipole_moment_D": 0.71, "highest_filled_level_eV": -5.58, "orbital_gap_eV": 5.12, "zero_point_energy_kJ_per_mol": 1442.1, "entropy_at_298_K_J_per_mol_K": 878, "strongest_harmonic_infrared_bands_[cm⁻¹,km/mol]": [[2703, 146], [2722, 212], [2739, 121], [3038, 157], [3108, 128]], "atoms_Å": "Y 0.000 0.000 0.000; C 0.757 2.431 4.349; C -0.178 1.438 3.677; C 0.190 1.045 2.249; H 0.798 3.359 3.776; H 1.768 2.022 4.394; H 0.436 2.666 5.366; H -0.217 0.541 4.330; H -1.194 1.879 3.697; H 1.213 0.630 2.264; H 0.251 1.981 1.672; C -0.149 3.689 -0.533; C 0.499 2.509 -1.239; C -0.515 1.481 -1.735; H -0.730 4.275 -1.248; H 0.584 4.350 -0.067; H -0.846 3.357 0.242; H 1.156 2.878 -2.033; H 1.242 2.061 -0.527; H -1.487 1.946 -1.911; H -0.187 1.034 -2.683; C 1.976 -2.462 1.703; C 2.295 -2.435 0.214; C 2.090 -1.054 -0.408; H 2.155 -3.443 2.149; H 2.587 -1.735 2.245; H 0.926 -2.211 1.900; H 3.320 -2.805 0.078; H 1.659 -3.172 -0.292; H 2.294 -1.092 -1.488; H 2.855 -0.369 -0.005; Y -1.829 -0.380 2.800; C -2.280 -3.142 -1.369; C -1.480 -1.993 -0.777; C -1.806 -1.639 0.671; H -2.124 -4.050 -0.784; H -3.346 -2.910 -1.348; H -1.992 -3.345 -2.403; H -1.636 -1.112 -1.432; H -0.409 -2.260 -0.871; H -2.891 -1.429 0.719; H -1.651 -2.546 1.278; C -2.514 -4.175 3.711; C -2.748 -2.717 4.077; C -1.500 -1.953 4.512; H -2.174 -4.730 4.587; H -3.415 -4.657 3.324; H -1.733 -4.263 2.950; H -3.532 -2.647 4.836; H -3.258 -2.260 3.184; H -0.603 -2.571 4.394; H -1.555 -1.656 5.561; C -4.331 1.902 0.396; C -3.365 1.739 1.559; C -3.835 0.845 2.698; H -3.905 2.500 -0.414; H -5.253 2.378 0.733; H -4.598 0.925 -0.016; H -3.079 2.725 1.942; H -2.411 1.364 1.099; H -4.204 1.423 3.548; H -4.661 0.203 2.367"}}, {"species": "Y(nPr)3", "name": "tripropylyttrium", "formula": "C9H21Y", "spin": "singlet", "starts_relaxed": {"by the learned potential": 48, "by DFT, until clearly higher": 2}, "in_PBE0-D3(BJ)": {"bonds_to_the_centre": [{"ligand": "nPr", "count": 3, "distances_Å": {"Y–C": 2.343}, "bond_order": 0.72, "relaxed_force_constant_N_per_m": 144, "ligand's_intrinsic_charge_e": -0.37}], "angles_degrees": {"C–Y–C": [117, 126]}, "centre's_charge_e": {"intrinsic": 1.18, "Bader": 1.95}, "dipole_moment_D": 0.44, "highest_filled_level_eV": -5.53, "orbital_gap_eV": 4.98, "zero_point_energy_kJ_per_mol": 718.4, "entropy_at_298_K_J_per_mol_K": 525, "strongest_harmonic_infrared_bands_[cm⁻¹,km/mol]": [[530, 65], [2601, 210], [3033, 96], [3048, 85], [3105, 85]], "atoms_Å": "Y 0.000 0.000 0.000; C 2.165 2.043 -0.148; C 2.449 0.744 0.604; C 1.467 0.522 1.750; H 1.126 2.146 -0.516; H 2.299 2.892 0.524; H 2.814 2.173 -1.015; H 2.405 -0.103 -0.126; H 3.506 0.726 0.890; H 1.383 1.426 2.358; H 1.793 -0.301 2.394; C 2.194 -1.534 -2.910; C 0.826 -1.184 -2.344; C 0.372 -2.014 -1.152; H 2.502 -0.851 -3.706; H 2.180 -2.548 -3.312; H 2.955 -1.504 -2.126; H 0.884 -0.071 -2.124; H 0.076 -1.202 -3.140; H 1.194 -2.622 -0.761; H -0.446 -2.683 -1.419; C -2.506 0.471 1.592; C -2.609 0.242 0.086; C -1.828 1.292 -0.701; H -2.957 1.431 1.848; H -1.469 0.541 1.969; H -2.996 -0.313 2.170; H -3.665 0.147 -0.190; H -2.235 -0.791 -0.142; H -2.081 1.254 -1.765; H -2.056 2.292 -0.325"}}], "notes_on_the_results": {"remarks": ["The dimer is bridged by 2 nPr."]}, "run_times": ["search over shapes, conformers and spins, with the learned potential OrbMol-v2, 2 runs (31 to 62 atoms): 500 to 3,018 s each on 4 vCPUs (AMD EPYC).", "PBE0-D3(BJ) relaxations and vibrations, in the DFT code (62 atoms): 2,493 s on 32 vCPUs (AMD EPYC).", "single points in four functionals, with PBE0's charges and bond orders, in the DFT code (62 atoms): 527 s on 32 vCPUs (AMD EPYC).", "PBE0-D3(BJ) relaxations and vibrations, in the DFT code (31 atoms): 417 s on 16 vCPUs (AMD EPYC).", "single points in four functionals, with PBE0's charges and bond orders, in the DFT code (31 atoms): 182 s on 16 vCPUs (AMD EPYC).", "PBE0 single points without and with spin–orbit coupling, in the DFT code (62 atoms): 88 s on 32 vCPUs (Intel Xeon).", "PBE0 single points without and with spin–orbit coupling, in the DFT code (31 atoms): 41 s on 8 vCPUs (AMD EPYC)."]}